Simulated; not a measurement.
{"formula": "Hf2Pd", "space_group": "I4/mmm", "property": "Bader charges", "method": {"name": "r²SCAN, with Bader's analysis of the density", "program": "our DFT code", "known_error": "In our tests on over 100 crystals, our DFT code's and VASP's mean charges of an element differed by 0.01 e in the median, and by about 0.3 e at most, in perchlorates, where our DFT code's match a calculation with all the electrons."}, "notes": ["A Bader charge is not an oxidation state: in a salt it's usually smaller, and in an alloy it also counts how the atoms share the space.", "Our own script averages the atoms' charges, and gives any maximum of the density on a bond between two like atoms of a non-metal or metalloid to those atoms.", "Electrons between the atoms, as in an electride, count as an atom's unless the density has a maximum there.", "The values leave out spin–orbit coupling."], "caution": "Some of these results are doubtful; see the notes after them.", "values": {"mean_charges_e": {"Hf": null, "Pd": -1.5}, "mean_basin_volumes_Å3": {"Hf": 17.1, "Pd": 22.3}, "electrons_outside_the_atoms_per_formula_unit": null}, "structure": {"cell": {"a": 3.267, "c": 10.831}, "sites": [["Hf", "4e", 0, 0, 0.3419], ["Pd", "2a", 0, 0, 0]], "relaxed_in": "r²SCAN", "starting_structure": "a measured one from the Crystallography Open Database"}, "ground_state": {"method": "r²SCAN", "program": "our DFT code", "energy_above_hull_meV_per_atom": 0, "magnetic_order": "none"}, "notes_on_the_results": {"notes": ["The density has maxima away from the nuclei, whose 0.26 electrons per formula unit belong to no atom.", "Some are so faint that a small change of the density could remove them. Hf has +0.88 e with them and about +0.75 without, so its charge is not settled.", "The basins leave out 2% of the cell, where the density is under 0.001 electrons per bohr³ or belongs to no atom."]}, "run_times": {"this_property": ["Our DFT code, r²SCAN single point with Bader charges (3 atoms, 4,000 k-points): 15 s on 4 vCPUs (AMD EPYC)."]}}